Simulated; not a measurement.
{"material": "amorphous SiO₂/largely crystalline HfO₂ with an oxide layer of 75% Nb and 25% Sn", "family": "dipole layers between amorphous silica and largely crystalline hafnia", "design": {"dopant": "Nb", "codopant": "Sn", "share": 25}, "added_cations_1e14_per_cm2": {"Nb": 5.44, "Sn": 1.81}, "method": "Learned potentials made this structure. NEP89 quenched the two films, and PET-MAD relaxed them, and then, with every mass set to 25 u, melted the middle of the stack at 5000 K, held it at 3200 K for 4.5 ps, cooled it to 1400 K in 9 ps and then to 100 K, and relaxed it. r²SCAN at 500 eV (PAW, Γ point, dipole correction) then relaxed it for up to 12 steps, towards 0.12 eV/Å. Atoms tagged 0 stayed where the potentials put them, and those tagged 2 moved as one body. The undoped stacks' and crystalline oxides' values were calculated beforehand in the DFT code, with the same PAW files. A threshold shift is the vacuum step of a blank, which is the same stack with a layer of HfO₂, less this stack's.", "check_against_measurements": "This method missed its check: for six elements, differences between mean shifts were 0.32 V off, where 0.25 was allowed and predicting no change gives 0.44. That supports a large change's direction, and not its size. The other quantities are unchecked. No measured shift was compared for Nb. No measured shift was compared for Sn.", "limits": "There is no silicon channel, gate metal or fixed charge, and the layer was put at the interface by hand. The potentials have no explicit long-range electrostatics. PET-MAD's energies favour large dipoles more than r²SCAN's do, so it probably exaggerates differences between layers. The slab's free faces can set its gap. The melt's height is fixed by an assumed volume for each oxide, which the added thickness mostly repeats.", "note": "This is one small glass. Its step scatters from glass to glass by 0.6 to 1.2 V, depending on the layer, so only the mean of many is a prediction. A state's shares are as the DFT code divides it among the atoms, and another division would give other shares.", "zero_of_the_shifts": "The blank only adds HfO₂ to HfO₂, which should shift nothing, yet its vacuum step lies 0.26 ± 0.05 V from that of the stack with no layer, for an unknown cause. So the zero of these shifts is unsure by about that much, and those from the blank were mostly more negative than the measured ones. This layer's mean shift is negative from the blank and positive from the stack with no layer, so the calculation doesn't show which way it moves a threshold.", "threshold_shift_of_all_cells_V": {"mean": -0.261, "standard_error": 0.077, "cells": 123, "mean_from_the_stack_with_no_layer": 0.012}, "r2SCAN": {"vacuum_step_hafnia_less_silica_eV": 1.545, "slab_gap_eV": 2.258, "highest_filled_state_shares": {"Si": 0.0, "O": 0.95, "Hf": 0.05, "Nb": 0.0, "Sn": 0.0}, "lowest_empty_state_shares": {"Si": 0.07, "O": 0.53, "Hf": 0.01, "Nb": 0.11, "Sn": 0.29}, "threshold_shift_V": -1.941, "largest_force_left_eV_per_angstrom": 0.098, "dopants": {"Nb": {"effective_coordination_number": 4.75, "oxygen_bond_angstrom": 1.922, "share_of_its_oxygens_on_Si": 0.21, "share_of_its_oxygens_on_Hf": 0.68}, "Sn": {"effective_coordination_number": 5.23, "oxygen_bond_angstrom": 2.029, "share_of_its_oxygens_on_Si": 0.45, "share_of_its_oxygens_on_Hf": 0.45}}, "Si_O_Si_bridges": 41, "oxygens_on_one_Si": 14, "O_O_bonds": 0}, "structure_from_the_learned_potentials": {"cell_angstrom": [10.5, 10.5, 31.0], "elements": "Si O O Si Si Si Si O O Si Si O Si O O O O O O Si O O Si O O O O Si O Si O Si O O O O O O Si O O O Si O Si O Si Si O Si O Si Si O O Si O O O O O O O Si O Si O O O O O O O O O O Hf O O O O O O Hf Hf O Hf Hf Hf Hf O Hf O O Hf Hf Hf O O O O O O Hf Hf O O O O O O O Hf O O Hf O O O O O Hf O Hf O O O O O O O Hf O Hf O Hf Hf O O O Hf O Hf Hf O Nb O O Nb O Nb O O O O O O O O O Sn O O Sn O O Nb Nb O Nb O", "tags": "111001111100101010001101100110101000101010111000011100101001101101110101111211211211111112111211211121221121112122111221211122121221121121112211111111111111111111111111111", "positions_angstrom": [[1.451, 6.716, 16.888], [4.002, 9.728, 12.862], [5.412, 3.381, 13.224], [3.596, 3.694, 6.884], [5.059, 10.08, 8.703], [2.21, 4.747, 14.837], [10.244, 4.171, 13.103], [9.709, 10.479, 12.708], [6.493, 5.485, 14.118], [3.098, 0.076, 13.925], [6.963, 6.134, 8.471], [6.933, 4.547, 8.761], [9.225, 10.163, 11.181], [4.485, 0.013, 5.493], [7.796, 1.721, 13.373], [4.47, 0.942, 8.007], [8.766, 4.794, 18.469], [0.477, 1.61, 8.15], [4.698, 9.013, 7.556], [1.615, 8.083, 7.342], [0.604, 4.522, 14.443], [10.433, 6.001, 9.563], [4.222, 6.594, 6.836], [5.4, 2.233, 15.946], [7.153, 3.125, 11.109], [10.227, 4.294, 7.493], [6.672, 10.283, 8.87], [4.685, 9.046, 11.59], [7.95, 0.65, 11.012], [5.058, 1.201, 6.49], [2.797, 3.513, 15.656], [3.952, 9.093, 6.092], [10.232, 0.073, 10.021], [4.401, 7.62, 5.556], [2.312, 8.982, 6.133], [0.42, 6.954, 7.27], [10.234, 2.554, 12.954], [8.428, 6.353, 7.768], [4.022, 4.259, 10.033], [5.656, 6.439, 7.579], [1.587, 10.045, 13.934], [4.059, 3.789, 8.431], [4.394, 2.324, 12.399], [3.784, 2.979, 11.049], [7.857, 3.486, 9.61], [4.502, 2.638, 6.039], [7.608, 0.792, 7.971], [0.862, 3.185, 7.968], [8.03, 2.126, 8.842], [7.359, 7.911, 11.072], [9.312, 3.876, 10.154], [0.279, 4.596, 10.275], [9.959, 5.845, 8.009], [2.048, 3.235, 6.867], [8.786, 8.64, 10.941], [10.395, 0.1, 8.404], [6.925, 7.162, 9.716], [1.39, 3.783, 9.394], [3.802, 5.15, 6.235], [4.359, 9.702, 10.118], [3.3, 1.621, 13.33], [8.996, 0.065, 7.542], [7.962, 3.596, 15.651], [7.09, 1.619, 11.912], [0.916, 9.347, 8.143], [9.409, 1.342, 13.598], [5.538, 1.235, 11.93], [6.309, 8.997, 11.636], [6.688, 1.162, 6.655], [1.436, 7.4, 12.138], [2.917, 7.122, 7.751], [7.472, 6.746, 12.188], [3.585, 10.37, 21.463], [1.265, 1.026, 21.194], [0.621, 5.326, 17.321], [6.646, 0.35, 25.507], [1.826, 4.899, 19.395], [0.937, 8.149, 16.308], [8.576, 6.126, 23.867], [7.252, 8.02, 15.315], [2.867, 9.609, 19.009], [9.84, 4.086, 23.126], [8.751, 4.76, 13.052], [3.896, 3.207, 17.328], [5.311, 5.619, 21.028], [10.318, 2.764, 16.922], [0.874, 8.821, 19.002], [4.354, 8.726, 20.631], [10.436, 2.441, 21.989], [5.173, 5.926, 24.376], [9.02, 2.827, 20.688], [2.753, 1.227, 19.928], [9.091, 10.262, 21.0], [3.486, 9.517, 24.335], [5.508, 2.286, 22.464], [10.265, 6.003, 22.524], [7.512, 7.704, 23.161], [3.743, 2.35, 21.309], [9.155, 9.558, 16.405], [9.622, 7.73, 18.317], [6.558, 4.927, 25.35], [8.886, 7.442, 21.603], [0.278, 7.627, 23.631], [5.406, 9.968, 24.316], [0.026, 9.251, 14.869], [6.161, 8.61, 21.678], [7.32, 2.792, 23.417], [6.197, 6.151, 22.676], [0.453, 0.205, 18.342], [3.629, 7.546, 22.072], [1.898, 2.589, 23.252], [4.898, 7.014, 19.586], [2.65, 0.661, 23.079], [5.971, 7.997, 24.487], [3.371, 5.092, 20.679], [4.126, 9.782, 17.203], [0.784, 8.625, 20.875], [6.291, 0.382, 22.699], [4.532, 4.213, 23.353], [6.623, 1.49, 20.21], [3.419, 6.658, 24.879], [2.724, 4.098, 22.391], [7.215, 5.566, 20.13], [7.25, 10.027, 20.629], [8.454, 9.383, 23.778], [9.798, 0.918, 23.222], [7.574, 8.257, 19.555], [8.81, 2.513, 25.456], [1.895, 7.047, 18.44], [1.746, 5.752, 22.844], [4.366, 1.404, 23.903], [7.506, 3.49, 19.694], [1.202, 3.778, 20.965], [8.088, 1.042, 24.337], [3.571, 10.47, 15.46], [10.142, 9.416, 22.474], [8.212, 4.169, 24.552], [5.257, 4.775, 16.338], [5.711, 3.125, 18.454], [5.479, 9.946, 19.318], [2.369, 7.785, 23.634], [1.364, 9.716, 23.383], [9.459, 0.914, 17.318], [7.639, 8.669, 17.414], [6.004, 3.754, 21.098], [6.234, 1.19, 18.301], [4.134, 1.237, 18.097], [4.21, 7.891, 16.845], [6.196, 3.682, 15.181], [2.346, 2.953, 18.747], [2.766, 6.338, 11.976], [3.547, 5.06, 18.104], [7.932, 2.256, 17.934], [9.821, 0.885, 15.067], [9.564, 7.911, 13.812], [6.969, 6.754, 17.592], [2.987, 5.086, 13.435], [6.106, 10.147, 16.913], [2.356, 6.133, 15.675], [9.065, 5.94, 15.676], [6.631, 4.898, 12.235], [10.408, 5.915, 20.345], [4.248, 7.488, 11.694], [5.045, 6.357, 17.671], [0.669, 4.698, 11.832], [5.329, 5.003, 10.724], [8.717, 6.718, 19.684], [8.12, 6.805, 14.348], [7.966, 10.462, 18.507], [9.45, 4.359, 16.82], [2.897, 5.42, 10.294]]}, "structure_after_r2SCAN": {"cell_angstrom": [10.5, 10.5, 31.0], "elements": "Si O O Si Si Si Si O O Si Si O Si O O O O O O Si O O Si O O O O Si O Si O Si O O O O O O Si O O O Si O Si O Si Si O Si O Si Si O O Si O O O O O O O Si O Si O O O O O O O O O O Hf O O O O O O Hf Hf O Hf Hf Hf Hf O Hf O O Hf Hf Hf O O O O O O Hf Hf O O O O O O O Hf O O Hf O O O O O Hf O Hf O O O O O O O Hf O Hf O Hf Hf O O O Hf O Hf Hf O Nb O O Nb O Nb O O O O O O O O O Sn O O Sn O O Nb Nb O Nb O", "tags": "111001111100101010001101100110101000101010111000011100101001101101110101111211211211111112111211211121221121112122111221211122121221121121112211111111111111111111111111111", "positions_angstrom": [[1.13, 6.767, 16.898], [3.889, 9.731, 12.853], [5.255, 3.386, 13.206], [3.596, 3.694, 6.884], [5.059, 10.08, 8.703], [1.987, 4.843, 14.816], [10.112, 4.19, 13.042], [9.616, 10.507, 12.69], [6.316, 5.541, 14.073], [2.928, 0.074, 13.894], [6.963, 6.134, 8.471], [6.933, 4.547, 8.761], [9.162, 10.168, 11.167], [4.485, 0.013, 5.493], [7.706, 1.727, 13.339], [4.47, 0.942, 8.007], [8.386, 4.874, 18.445], [0.477, 1.61, 8.15], [4.698, 9.013, 7.556], [1.615, 8.083, 7.342], [0.401, 4.604, 14.386], [10.426, 6.001, 9.555], [4.222, 6.594, 6.836], [5.191, 2.27, 16.015], [7.097, 3.107, 11.082], [10.227, 4.294, 7.493], [6.672, 10.283, 8.87], [4.614, 9.064, 11.596], [7.881, 0.646, 10.984], [5.058, 1.201, 6.49], [2.573, 3.575, 15.581], [3.952, 9.093, 6.092], [10.189, 0.072, 10.014], [4.401, 7.62, 5.556], [2.312, 8.982, 6.133], [0.42, 6.954, 7.27], [10.147, 2.574, 12.894], [8.428, 6.353, 7.768], [3.998, 4.271, 10.032], [5.656, 6.439, 7.579], [1.426, 10.012, 13.878], [4.059, 3.789, 8.431], [4.287, 2.308, 12.368], [3.713, 2.984, 11.012], [7.833, 3.477, 9.616], [4.502, 2.638, 6.039], [7.608, 0.792, 7.971], [0.862, 3.185, 7.968], [8.03, 2.126, 8.842], [7.289, 7.928, 11.068], [9.29, 3.873, 10.136], [0.255, 4.59, 10.259], [9.959, 5.845, 8.009], [2.048, 3.235, 6.867], [8.718, 8.649, 10.924], [10.395, 0.1, 8.404], [6.889, 7.184, 9.693], [1.39, 3.783, 9.394], [3.802, 5.15, 6.235], [4.331, 9.71, 10.102], [3.159, 1.604, 13.252], [8.996, 0.065, 7.542], [7.662, 3.675, 15.588], [7.01, 1.607, 11.884], [0.916, 9.347, 8.143], [9.316, 1.38, 13.563], [5.455, 1.241, 11.897], [6.244, 9.018, 11.643], [6.688, 1.162, 6.655], [1.343, 7.453, 11.947], [2.917, 7.122, 7.751], [7.371, 6.761, 12.172], [3.172, 10.456, 21.395], [0.837, 1.099, 21.147], [0.275, 5.388, 17.297], [6.185, 0.416, 25.448], [1.426, 4.955, 19.355], [0.649, 8.225, 16.336], [8.115, 6.192, 23.807], [6.958, 8.124, 15.253], [2.474, 9.675, 18.962], [9.379, 4.152, 23.066], [8.602, 4.721, 12.936], [3.552, 3.286, 17.331], [4.885, 5.67, 20.974], [10.009, 2.852, 16.911], [0.49, 8.88, 18.96], [3.909, 8.788, 20.576], [9.987, 2.506, 21.948], [4.713, 5.992, 24.317], [8.574, 2.874, 20.634], [2.317, 1.29, 19.878], [8.626, 10.336, 20.96], [3.026, 9.584, 24.275], [5.044, 2.366, 22.428], [9.803, 6.068, 22.484], [7.052, 7.77, 23.101], [3.291, 2.43, 21.257], [8.848, 9.666, 16.33], [9.242, 7.816, 18.261], [6.098, 4.994, 25.291], [8.435, 7.509, 21.553], [-0.182, 7.693, 23.571], [4.945, 10.035, 24.257], [-0.187, 9.329, 14.87], [5.713, 8.68, 21.607], [6.859, 2.859, 23.358], [5.739, 6.22, 22.616], [0.107, 0.3, 18.328], [3.18, 7.626, 22.012], [1.437, 2.655, 23.192], [4.498, 7.075, 19.54], [2.19, 0.727, 23.02], [5.511, 8.063, 24.427], [2.938, 5.162, 20.642], [3.808, 9.833, 17.222], [0.336, 8.704, 20.813], [5.831, 0.448, 22.64], [4.071, 4.279, 23.294], [6.182, 1.556, 20.072], [2.959, 6.724, 24.819], [2.268, 4.169, 22.346], [6.79, 5.65, 20.067], [6.793, 10.111, 20.572], [7.994, 9.45, 23.719], [9.338, 0.984, 23.162], [7.192, 8.36, 19.501], [8.35, 2.579, 25.397], [1.529, 7.096, 18.459], [1.286, 5.818, 22.785], [3.906, 1.47, 23.844], [7.084, 3.586, 19.646], [0.752, 3.837, 20.892], [7.628, 1.108, 24.278], [3.351, 10.536, 15.436], [9.676, 9.49, 22.437], [7.752, 4.235, 24.492], [4.928, 4.891, 16.255], [5.362, 3.271, 18.382], [5.085, 9.953, 19.189], [1.909, 7.851, 23.575], [0.904, 9.782, 23.323], [9.139, 1.001, 17.288], [7.313, 8.771, 17.36], [5.592, 3.815, 21.051], [5.903, 1.284, 18.173], [3.792, 1.32, 18.062], [3.873, 7.958, 16.806], [5.875, 3.74, 15.188], [1.974, 3.031, 18.688], [2.676, 6.386, 11.931], [3.2, 5.138, 18.059], [7.59, 2.362, 17.855], [9.712, 0.966, 15.044], [9.348, 7.998, 13.824], [6.625, 6.849, 17.53], [2.825, 5.224, 13.456], [5.779, 10.209, 16.841], [2.05, 6.207, 15.687], [8.798, 6.006, 15.65], [6.585, 4.878, 12.245], [9.975, 6.003, 20.303], [4.188, 7.502, 11.674], [4.705, 6.431, 17.642], [0.599, 4.717, 11.814], [5.308, 5.0, 10.718], [8.301, 6.812, 19.632], [7.872, 6.909, 14.35], [7.623, 10.563, 18.437], [9.088, 4.413, 16.821], [2.876, 5.435, 10.268]]}, "run_times": ["melt and quench of 2 cells with the learned potential PET-MAD, 64 runs (171 atoms): 3,361 to 6,929 s each on 4 vCPUs (AMD EPYC, Intel Xeon).", "r²SCAN relaxation, 128 runs (171 atoms): 155 to 892 s each on 16 vCPUs (AMD EPYC, Intel Xeon).", "HSE06 single point, 4 runs (171 atoms): 633 to 824 s each on 16 vCPUs (AMD EPYC, Intel Xeon)."]}